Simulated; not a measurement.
{"formula": "La2Ir4ZnGe3", "space_group": "P-4m2", "property": "optical response and colour of a metal", "method": {"name": "r²SCAN", "program": "dft", "known_error": "In our tests on 21 metals, its reflectance near 633 nm missed the measured one by 4 percentage points in the median, but by 19 to 28 in copper, TiN and AuAl₂, and in an earlier test by 38 in VN."}, "notes": ["The spectrum is that of independent particles, without local fields or spin–orbit coupling. The free electrons' damping isn't calculated, but taken as 0.1 eV. The transitions between bands are smeared by 0.1 eV, and their lifetimes, which would smooth peaks and dips, are left out.", "A reflectance is a flat surface's at normal incidence, and the colour is that of its mirror reflection in daylight. They and ε are means over polarisations. The film is free-standing and has that mean ε, and the sunlight is AM1.5G. The sphere is far smaller than the wavelength, and a value for a range is a mean over photon energy.", "r²SCAN misplaces the f levels of La, so the transitions from or to them are unreliable.", "The lowest plasmon is taken as the first energy at which ε₁ rises through zero with an ε₂ under 2, or under 5 if that zero is sharp. The strongest peak of energy loss can lie far higher. Over 8 eV ε₁ often grazes zero, so the plasmon can be many eV wide, and another zero could have counted. Its energy hasn't been tested against measurement."], "structure": {"cell": {"a": 4.241, "c": 10.352}, "sites": [["La", "2g", 0, 0.5, 0.2542], ["Ir", "1a", 0, 0, 0], ["Ir", "1b", 0.5, 0.5, 0], ["Ir", "2g", 0, 0.5, 0.6333], ["Zn", "1c", 0.5, 0.5, 0.5], ["Ge", "1d", 0, 0, 0.5], ["Ge", "2g", 0, 0.5, 0.8722]], "relaxed_in": "r²SCAN", "starting_structure": "a calculated one from the Alexandria database"}, "values": {"unscreened_plasma_energy_of_free_electrons_eV": 3.62, "least_unscreened_plasma_energy_over_polarisations_eV": 2.86, "polarisation_of_plasmon_and_onset": "across c", "lowest_plasmon_eV": 15.0, "interband_onset_eV": null, "reflectance_percent": {"450 nm": 46, "550 nm": 52, "633 nm": 52, "650 nm": 53}, "permittivity_at_633_nm": {"ε1": 4.2, "ε2": 21}, "interband_ε2": {"0.5 eV": 38, "0.75 eV": 28, "1 eV": 26, "1.25 eV": 23, "1.5 eV": 25, "2 eV": 21, "3 eV": 15, "5 eV": 8.5}, "colour_CIELAB": {"L*": 77, "a*": -2, "b*": 5, "C*": 5}, "sunlight_absorbed_by_an_opaque_piece_percent": 46, "daylight_through_a_10_nm_film_percent": 23, "width_of_hyperbolic_range_eV": 0.0, "absorption_of_a_small_sphere_in_water_um2_per_um3": {"400 to 700 nm": 14, "700 to 1350 nm": 4.9}, "mean_interband_ε2_from_800_to_2500_nm": 27}, "ground_state": {"method": "r²SCAN", "program": "dft", "energy_above_hull_meV_per_atom": 0, "magnetic_order": "none"}, "notes_on_the_results": {"notes": ["The free electrons' plasma energy is 3.62 eV (3.9 across c and 2.9 along c). The plasmon is given for light polarised across c, where the crystal conducts best. That polarisation's ε₁ first rises through zero at 0.85 eV, but with an ε₂ of 19 that is too damped to count as a plasmon. The lowest zero that is sharp, or has little loss, is the plasmon at 15.00 eV.", "For light polarised across c, the ε₂ of the transitions between bands is already over 1 at 0.3 eV, the lowest energy that is looked at, so no onset is given. A clear window, in which it stays under 1 just above the plasmon, is looked for only where the plasmon lies under 5 eV.", "At 633 nm, by axis, ε is 6.6 + 24i across c and −0.52 + 15i along c. Depending on the polarisation, it reflects 53% across c and 50% along c, a contrast of 3 points.", "The absorption of a small sphere of it in water has no strong, clear peak between 0.5 and 5 eV, but rises to 48 μm² per μm³ by 5 eV. The sphere's plasmon needs ε₁ near −3.5 and a small ε₂.", "From 5.15 eV to 6.30 eV, ε₁ is negative for one polarisation and positive for another, and that is the widest of several such stretches. But to count as hyperbolic it has to be larger in size than ε₂ in both, and no such range is 0.05 eV wide. Within that stretch it comes nearest at 5.45 eV, where ε is 0.85 + 6.8i across c and −1.0 + 8.1i along c."]}, "run_times": {"this_property": ["r²SCAN single point with independent-particle optics (10 atoms, 300 k-points, 75-point k-mesh for the optics, 174 bands, k·p interpolation between the k-points): 83 s on 4 vCPUs (AMD EPYC)."]}}